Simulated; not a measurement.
{"material": "monolayer MoSSe (Se side down) on W(110)", "family": "contacts to monolayer semiconductors", "design": {"channel": "Se-down-MoSSe", "contact": "W", "face": null}, "system": "monolayer MoSSe (Se side down) on W(110)", "channel": "MoSSe (Se side down)", "contact": "W", "contact_structure": "bcc", "contact_face": "(110)", "method": "One unstrained sheet on a slab of the contact, relaxed in r²SCAN+rVV10 by our DFT code, with 0.1 eV of Gaussian smearing, from a structure that the learned potential PET-MAD had chosen and relaxed. The free sheet's HSE06 band edges, with spin–orbit shifts from r²SCAN in VASP, are placed by the electrostatic potential at the sheet's innermost atoms. The values are the cells' weighted mean.", "check_against_measurements": {"summary": "Against published spectra of 18 monolayers on clean conductors (such as those of Bruix et al.), hole barriers were 0.20 eV off (root mean square, and 0.64 at worst), and the change from one channel to another 0.13 eV off, while three monolayer transistors' electron barriers (Xing et al. and Liu et al.) were 0.16 to 0.63 eV under the calculated ones. The change from one contact to another is much less sure: in those spectra it was 0.23 eV off, no better than predicting no change (0.20), and in devices, mostly of thicker flakes that were calculated as one sheet, it was 0.34 eV off against 0.42, a gain that rests on one laboratory's series, with only 5 of 14 large calculated changes measured at half their size or more. One more measured contact gave no result, as its relaxation didn't settle. A later comparison, with one spectrum each of MoSSe, WSSe, PtTe₂, phosphorene, arsenene and PbI₂ (such as that of Sakano et al.), was worse: their hole barriers were 0.38 eV off (0.73 for phosphorene), and a change of channel 0.41 eV, against 0.73 for predicting none. Beyond those, only the dichalcogenides of Mo and W, PtSe₂, InSe and GaSe were compared. The other properties, the metallic compounds and most of the other contacts weren't.", "properties": {"electron barrier": {"bar": "missed, with an error of 0.23 eV in a change of contact in spectra, against 0.20 for predicting no change, though it met the bar in devices and, over all the spectra, for a change of channel", "least_change_taken_as_resolved": "0.45 eV"}, "hole barrier": {"bar": "missed, with an error of 0.23 eV in a change of contact in spectra, against 0.20 for predicting no change, though it met the bar in devices and, over all the spectra, for a change of channel", "least_change_taken_as_resolved": "0.45 eV"}}, "failed": {"a barrier's change between two contacts, against spectra": "an error in a change of 0.23 eV, against a bar of 0.40 and 0.20 for predicting no change, though it beat that against devices"}}, "limits": "This is an ideal, clean and static contact to an undoped sheet, unlike a metal that is evaporated straight onto one. The free sheet's edges are moved rigidly, which leaves out the contact's screening of the gap and the mixing of their states. Barriers read from transistors can be far lower. Only pure Fe, Co and Ni have spin, and no charge density wave is looked for, though a contact's free top layer can relax into one. The sheet can shift one thin slab's work function by up to about 0.3 eV.", "notes": ["its edges are moved with the potential at its middle, so once carriers enter a band that lies on one side, the barriers can be off by about 0.3 eV"], "caution": "Some of these results are doubtful; see the notes after them.", "definitions": "The electron barrier is the sheet's conduction edge less the Fermi level, and the hole barrier the Fermi level less its valence edge. The spacing is between the two facing planes of atoms. The work of separation parts the two without letting either relax.", "free_sheet": {"structure": "Janus 2H", "lattice_A": [3.237, 3.237], "ionisation_energy_eV": 5.588, "electron_affinity_eV": 3.641}, "values": {"electron_barrier_eV": 0.912, "hole_barrier_eV": 1.035, "work_function_of_slab_underside_eV": 5.014, "vacuum_level_change_on_adding_sheet_eV": 0.195, "rigid_work_of_separation_J_per_m2": 1.608, "spacing_between_outer_planes_A": 2.504}, "cells": [{"contact_thickness": "4 planes", "contact_strains": [0.0239, -0.0247], "area_A2": 63.51, "weight": 0.5, "values": {"electron_barrier_eV": 0.919, "hole_barrier_eV": 1.028, "work_function_of_slab_underside_eV": 5.032, "vacuum_level_change_on_adding_sheet_eV": 0.184, "rigid_work_of_separation_J_per_m2": 1.602, "spacing_between_outer_planes_A": 2.503}, "largest_force_eV_per_A": 0.025, "structure_from_learned_potential": {"cell_A": [[3.237, 0.0, 0.0], [-1.618, 19.621, 0.0], [0.0, 0.0, 26.42]], "symbols": ["Mo", "S", "Se", "Mo", "S", "Se", "Mo", "S", "Se", "Mo", "S", "Se", "Mo", "S", "Se", "Mo", "S", "Se", "Mo", "S", "Se", "W", "W", "W", "W", "W", "W", "W", "W", "W", "W", "W", "W", "W", "W", "W", "W", "W", "W", "W", "W", "W", "W", "W", "W", "W", "W", "W", "W", "W", "W", "W", "W", "W", "W", "W", "W"], "positions_A": [[-0.782, 2.144, 17.782], [-0.711, 3.99, 19.357], [-0.685, 4.056, 16.12], [0.923, 4.951, 17.846], [0.886, 6.847, 19.346], [0.928, 6.808, 16.114], [-0.74, 7.78, 17.807], [-0.853, 9.651, 19.303], [-0.819, 9.644, 15.987], [0.734, 10.571, 17.772], [0.62, 12.4, 19.359], [0.604, 12.502, 16.107], [-1.024, 13.379, 17.86], [-1.027, 15.226, 19.42], [-1.058, 15.239, 16.163], [0.59, 16.15, 17.878], [0.656, 18.068, 19.337], [0.619, 17.976, 16.088], [-0.942, 18.975, 17.786], [-0.815, 20.838, 19.306], [-0.833, 20.85, 15.991], [1.506, 2.182, 13.591], [0.013, 0.007, 13.582], [1.465, 6.548, 13.629], [-0.169, 4.35, 13.631], [1.681, 10.896, 13.584], [-0.07, 8.721, 13.589], [1.772, 15.259, 13.647], [0.139, 13.06, 13.628], [0.111, 17.462, 13.621], [0.0, 2.18, 11.406], [1.618, 0.0, 11.406], [0.0, 6.54, 11.406], [1.618, 4.36, 11.406], [0.0, 10.901, 11.406], [1.618, 8.72, 11.406], [0.0, 15.261, 11.406], [1.618, 13.081, 11.406], [1.618, 17.441, 11.406], [1.618, 2.18, 9.16], [1.618, 19.621, 9.16], [1.618, 6.54, 9.16], [0.0, 4.36, 9.16], [1.618, 10.901, 9.16], [0.0, 8.72, 9.16], [1.618, 15.261, 9.16], [0.0, 13.081, 9.16], [0.0, 17.441, 9.16], [0.0, 2.18, 7.0], [0.0, 19.621, 7.0], [0.0, 6.54, 7.0], [1.618, 4.36, 7.0], [0.0, 10.901, 7.0], [1.618, 8.72, 7.0], [0.0, 15.261, 7.0], [1.618, 13.081, 7.0], [1.618, 17.441, 7.0]]}, "structure_after_dft": {"cell_A": [[3.237, 0.0, 0.0], [-1.618, 19.621, 0.0], [0.0, 0.0, 26.42]], "symbols": ["Mo", "S", "Se", "Mo", "S", "Se", "Mo", "S", "Se", "Mo", "S", "Se", "Mo", "S", "Se", "Mo", "S", "Se", "Mo", "S", "Se", "W", "W", "W", "W", "W", "W", "W", "W", "W", "W", "W", "W", "W", "W", "W", "W", "W", "W", "W", "W", "W", "W", "W", "W", "W", "W", "W", "W", "W", "W", "W", "W", "W", "W", "W", "W"], "positions_A": [[-0.705, 2.158, 17.831], [-0.655, 3.987, 19.401], [-0.634, 4.057, 16.168], [0.975, 4.946, 17.898], [0.938, 6.841, 19.376], [0.977, 6.782, 16.148], [-0.688, 7.751, 17.837], [-0.797, 9.644, 19.296], [-0.743, 9.607, 16.026], [0.799, 10.566, 17.776], [0.688, 12.386, 19.356], [0.673, 12.487, 16.112], [-0.955, 13.356, 17.869], [-0.961, 15.222, 19.396], [-0.989, 15.226, 16.169], [0.656, 16.155, 17.874], [0.733, 18.07, 19.31], [0.677, 17.986, 16.079], [-0.868, 18.985, 17.774], [-0.734, 20.821, 19.322], [-0.742, 20.906, 16.05], [1.494, 2.179, 13.605], [-0.011, 0.008, 13.562], [1.483, 6.552, 13.622], [-0.155, 4.357, 13.635], [1.689, 10.909, 13.566], [-0.057, 8.735, 13.59], [1.765, 15.264, 13.629], [0.145, 13.076, 13.622], [0.101, 17.454, 13.605], [0.0, 2.18, 11.405], [1.618, 0.0, 11.405], [0.0, 6.54, 11.405], [1.618, 4.36, 11.405], [0.0, 10.901, 11.405], [1.618, 8.72, 11.405], [0.0, 15.261, 11.405], [1.618, 13.081, 11.405], [1.618, 17.441, 11.405], [1.618, 2.18, 9.158], [1.618, 19.621, 9.158], [1.618, 6.54, 9.158], [0.0, 4.36, 9.158], [1.618, 10.901, 9.158], [0.0, 8.72, 9.158], [1.618, 15.261, 9.158], [0.0, 13.081, 9.158], [0.0, 17.441, 9.158], [0.0, 2.18, 6.987], [0.0, 19.621, 6.987], [0.0, 6.54, 6.987], [1.618, 4.36, 6.987], [0.0, 10.901, 6.987], [1.618, 8.72, 6.987], [0.0, 15.261, 6.987], [1.618, 13.081, 6.987], [1.618, 17.441, 6.987]]}}, {"contact_thickness": "5 planes", "contact_strains": [0.0239, -0.0247], "area_A2": 63.51, "weight": 0.5, "values": {"electron_barrier_eV": 0.906, "hole_barrier_eV": 1.042, "work_function_of_slab_underside_eV": 4.996, "vacuum_level_change_on_adding_sheet_eV": 0.207, "rigid_work_of_separation_J_per_m2": 1.614, "spacing_between_outer_planes_A": 2.505}, "largest_force_eV_per_A": 0.018, "structure_from_learned_potential": {"cell_A": [[3.237, 0.0, 0.0], [-1.618, 19.621, 0.0], [0.0, 0.0, 28.67]], "symbols": ["Mo", "S", "Se", "Mo", "S", "Se", "Mo", "S", "Se", "Mo", "S", "Se", "Mo", "S", "Se", "Mo", "S", "Se", "Mo", "S", "Se", "W", "W", "W", "W", "W", "W", "W", "W", "W", "W", "W", "W", "W", "W", "W", "W", "W", "W", "W", "W", "W", "W", "W", "W", "W", "W", "W", "W", "W", "W", "W", "W", "W", "W", "W", "W", "W", "W", "W", "W", "W", "W", "W", "W", "W"], "positions_A": [[2.497, 3.421, 20.058], [2.381, 5.291, 21.557], [2.414, 5.286, 18.241], [3.968, 6.212, 20.025], [3.855, 8.041, 21.612], [3.841, 8.142, 18.359], [2.212, 9.019, 20.113], [2.21, 10.867, 21.67], [2.18, 10.879, 18.415], [3.828, 11.792, 20.129], [3.896, 13.708, 21.59], [3.858, 13.617, 18.34], [2.299, 14.614, 20.038], [2.427, 16.478, 21.559], [2.411, 16.49, 18.246], [4.079, 17.406, 20.035], [4.148, 19.252, 21.61], [4.173, 19.316, 18.372], [2.544, 20.211, 20.098], [2.506, 22.108, 21.597], [2.547, 22.07, 18.366], [1.465, 2.188, 15.88], [-0.168, -0.01, 15.881], [1.68, 6.536, 15.835], [-0.07, 4.362, 15.84], [1.771, 10.899, 15.897], [0.138, 8.699, 15.879], [1.632, 15.268, 15.832], [0.112, 13.102, 15.872], [-0.112, 17.442, 15.842], [0.0, 2.18, 13.658], [1.618, 0.0, 13.658], [0.0, 6.54, 13.658], [1.618, 4.36, 13.658], [0.0, 10.901, 13.658], [1.618, 8.72, 13.658], [0.0, 15.261, 13.658], [1.618, 13.081, 13.658], [1.618, 17.441, 13.658], [1.618, 2.18, 11.403], [1.618, 19.621, 11.403], [1.618, 6.54, 11.403], [0.0, 4.36, 11.403], [1.618, 10.901, 11.403], [0.0, 8.72, 11.403], [1.618, 15.261, 11.403], [0.0, 13.081, 11.403], [0.0, 17.441, 11.403], [0.0, 2.18, 9.161], [0.0, 19.621, 9.161], [0.0, 6.54, 9.161], [1.618, 4.36, 9.161], [0.0, 10.901, 9.161], [1.618, 8.72, 9.161], [0.0, 15.261, 9.161], [1.618, 13.081, 9.161], [1.618, 17.441, 9.161], [1.618, 2.18, 7.0], [0.0, 0.0, 7.0], [1.618, 6.54, 7.0], [0.0, 4.36, 7.0], [1.618, 10.901, 7.0], [0.0, 8.72, 7.0], [1.618, 15.261, 7.0], [0.0, 13.081, 7.0], [0.0, 17.441, 7.0]]}, "structure_after_dft": {"cell_A": [[3.237, 0.0, 0.0], [-1.618, 19.621, 0.0], [0.0, 0.0, 28.67]], "symbols": ["Mo", "S", "Se", "Mo", "S", "Se", "Mo", "S", "Se", "Mo", "S", "Se", "Mo", "S", "Se", "Mo", "S", "Se", "Mo", "S", "Se", "W", "W", "W", "W", "W", "W", "W", "W", "W", "W", "W", "W", "W", "W", "W", "W", "W", "W", "W", "W", "W", "W", "W", "W", "W", "W", "W", "W", "W", "W", "W", "W", "W", "W", "W", "W", "W", "W", "W", "W", "W", "W", "W", "W", "W"], "positions_A": [[2.549, 3.392, 20.083], [2.438, 5.284, 21.542], [2.492, 5.252, 18.269], [4.034, 6.205, 20.021], [3.921, 8.026, 21.601], [3.903, 8.128, 18.36], [2.278, 8.998, 20.116], [2.271, 10.863, 21.643], [2.242, 10.868, 18.416], [3.888, 11.796, 20.121], [3.965, 13.709, 21.56], [3.91, 13.63, 18.328], [2.364, 14.622, 20.024], [2.5, 16.462, 21.565], [2.492, 16.542, 18.293], [4.147, 17.419, 20.074], [4.199, 19.248, 21.644], [4.222, 19.317, 18.412], [2.593, 20.207, 20.141], [2.556, 22.102, 21.62], [2.596, 22.047, 18.395], [1.474, 2.193, 15.867], [-0.162, -0.001, 15.879], [1.691, 6.549, 15.807], [-0.067, 4.372, 15.836], [1.773, 10.905, 15.874], [0.152, 8.716, 15.868], [1.612, 15.267, 15.804], [0.11, 13.093, 15.851], [-0.129, 17.441, 15.848], [0.0, 2.18, 13.65], [1.618, 0.0, 13.65], [0.0, 6.54, 13.65], [1.618, 4.36, 13.65], [0.0, 10.901, 13.65], [1.618, 8.72, 13.65], [0.0, 15.261, 13.65], [1.618, 13.081, 13.65], [1.618, 17.441, 13.65], [1.618, 2.18, 11.412], [1.618, 19.621, 11.412], [1.618, 6.54, 11.412], [0.0, 4.36, 11.412], [1.618, 10.901, 11.412], [0.0, 8.72, 11.412], [1.618, 15.261, 11.412], [0.0, 13.081, 11.412], [0.0, 17.441, 11.412], [0.0, 2.18, 9.163], [0.0, 19.621, 9.163], [0.0, 6.54, 9.163], [1.618, 4.36, 9.163], [0.0, 10.901, 9.163], [1.618, 8.72, 9.163], [0.0, 15.261, 9.163], [1.618, 13.081, 9.163], [1.618, 17.441, 9.163], [1.618, 2.18, 6.996], [0.0, 0.0, 6.996], [1.618, 6.54, 6.996], [0.0, 4.36, 6.996], [1.618, 10.901, 6.996], [0.0, 8.72, 6.996], [1.618, 15.261, 6.996], [0.0, 13.081, 6.996], [0.0, 17.441, 6.996]]}}], "notes_on_the_results": {"notes": ["the sheet is polar, so its ionisation energy and affinity are those of the side that faces the contact; on the free sheet's far side the vacuum level differs from that side's by +0.74 eV, in r²SCAN", "the sheet is chemically bound, by over 1 J/m², so mixed states may lie in its gap, and the barriers only say where the free sheet's edges would lie"]}, "run_times": ["starting structure from the learned potential PET-MAD, 2 runs (57 to 66 atoms): 60 to 65 s each on 16 vCPUs (AMD EPYC).", "r²SCAN+rVV10 relaxation in our DFT code, 2 runs (57 to 66 atoms): 648 to 1,426 s each on 16 vCPUs (AMD EPYC, Intel Xeon).", "r²SCAN+rVV10 single point in our DFT code, 2 runs (57 to 66 atoms): 245 to 267 s each on 16 vCPUs (Intel Xeon).", "r²SCAN+rVV10 single points on the whole and its two parts in our DFT code, 2 runs (57 to 66 atoms): 282 to 370 s each on 16 vCPUs (AMD EPYC, Intel Xeon)."]}